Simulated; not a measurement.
{"title": "The residual resistivity of amorphous Al2Sc", "composition, at.%": {"Al": 66.7, "Sc": 33.3}, "the perfect crystal": "Al2Sc (C15), Fd-3m (227)", "series": ["The residual resistivity of amorphous Sc–Al", "The residual resistivity of Al2Sc (C15) as it loses its order", "The residual resistivity of amorphous aluminides"], "method": "The Kubo–Greenwood formula, summed by our own script on the levels and velocities of plane-wave PAW DFT in VASP 6.6.1, in r²SCAN, PBEsol and LDA, all on structures that PBEsol relaxed at 400 eV on 2×2×2 k-points. Each method has one self-consistent run on each cell, on 8 other inequivalent k-points, at 400 eV, with a Gaussian smearing of 0.1 eV and the PBE PAW datasets Al and Sc_sv. The runs have no spin, and no moments were tried. A periodic cell conducts perfectly by itself, so each one's conductivity, as a mean over directions, was summed with an added scattering rate η of 0.1 to 0.5 eV (a Lorentzian's half width), and fitted to 1/(ρ + aη) + cη. The result is the cells' mean ρ, and the extrapolation is our own. The atoms are at rest, so it leaves out phonons, as well as grain boundaries, surfaces, spin–orbit coupling and localisation beyond the cell.", "structures found by": "Three glasses of 141 atoms in a cube were quenched on the learned potential PET-MAD-XS, which has no spin, with every mass set to 40 u. Each random packing was held at 3200 K for 4 ps, cooled to 960 K at a fixed volume, in 20 ps, and then further at zero pressure. The learned potential PET-MAD relaxed its atoms, and PBEsol then relaxed those and its volume. That is a far faster quench than any real one, and a deposited film may be less dense, differently ordered, partly crystalline or of several phases.", "our tests": "We haven't tested the size of the glass's cell, or the speed of its quench.", "lab check": "This method missed its lab check on glasses. r²SCAN (or PBEsol, for one with moments) was off by a factor of 1.5 on average, where our limit for passing is 1.35, against the measured resistivities of 14 amorphous alloys of transition metals with Si, Al or N. It was too low for 12 of them, and sevenfold too low for the richest in Si. It also put two of Ti with Si in the wrong order, among three pairs that differ only in composition. All were of two elements, only one had N, and none had Cu, Ru, Rh, Ir, B, C, O or two transition metals.", "results": {"r²SCAN": {"the residual resistivity, in µΩ·cm": 134, "the same from each cell alone, µΩ·cm": [136, 130, 135], "the same from η of 0.2 to 0.6 eV, µΩ·cm": 134, "states at the Fermi level, per eV and atom": 0.59, "the perfect crystal's states there": 0.57, "energy over the perfect crystal, eV per atom": 0.24}, "PBEsol": {"the residual resistivity, in µΩ·cm": 132, "the same from each cell alone, µΩ·cm": [134, 129, 134], "the same from η of 0.2 to 0.6 eV, µΩ·cm": 133, "states at the Fermi level, per eV and atom": 0.66, "the perfect crystal's states there": 0.63, "energy over the perfect crystal, eV per atom": 0.209}, "LDA": {"the residual resistivity, in µΩ·cm": 134, "the same from each cell alone, µΩ·cm": [136, 130, 136], "the same from η of 0.2 to 0.6 eV, µΩ·cm": 134, "states at the Fermi level, per eV and atom": 0.67, "the perfect crystal's states there": 0.65, "energy over the perfect crystal, eV per atom": 0.206}}, "the methods' range, as % of their mean": 2, "each element's rough share of the states at the Fermi level within the atoms' spheres, in r²SCAN, %": {"Al": 19, "Sc": 81}, "the relaxed cells, in PBEsol": {"density, g/cm³": 2.93, "the perfect crystal's density, g/cm³": 3.07, "swelling over the perfect crystal with as many atoms, % by volume (unsure by 0.5 points or more)": 4.9, "shortest and typical distance from an atom of the first element to the nearest of the second, Å": {"Sc–Sc": [2.95, 3.22], "Sc–Al": [2.65, 2.82], "Al–Al": [2.43, 2.63]}}, "the first cell": {"vectors, Å": [[13.816, 0.0, 0.0], [0.0, 13.816, 0.0], [0.0, 0.0, 13.816]], "atoms, Å": [["Al", 0.78, 11.8, 7.0], ["Al", 13.57, 10.11, 5.05], ["Al", 3.98, 6.09, 1.31], ["Al", 0.95, 6.73, 8.66], ["Al", 12.98, 1.07, 4.09], ["Al", 7.65, 12.65, 7.58], ["Al", 5.25, 13.29, 2.3], ["Al", 11.57, 3.89, 0.64], ["Al", 9.67, 12.04, 1.79], ["Al", 4.48, 10.78, 3.3], ["Al", 1.37, 5.87, 2.03], ["Al", 0.87, 4.69, 6.75], ["Al", 9.22, 8.06, 13.8], ["Al", 6.81, 10.04, 4.21], ["Al", 8.99, 10.66, 13.29], ["Al", 12.01, 2.01, 10.25], ["Al", 10.8, 9.64, 5.55], ["Al", 10.79, 13.81, 8.79], ["Al", 4.27, 8.61, 7.16], ["Al", 7.31, 2.27, 7.34], ["Al", 8.08, 6.03, 12.6], ["Al", 7.79, 13.65, 2.85], ["Al", 10.78, 4.39, 9.83], ["Al", 10.98, 12.64, 13.34], ["Al", 12.54, 10.73, 11.92], ["Al", 10.46, 0.24, 3.72], ["Al", 3.45, 13.16, 4.28], ["Al", 6.34, 10.54, 12.76], ["Al", 2.13, 8.98, 10.14], ["Al", 3.5, 2.14, 11.65], ["Al", 10.56, 8.95, 11.51], ["Al", 7.47, 4.95, 5.77], ["Al", 2.04, 7.23, 13.67], ["Al", 5.31, 9.18, 9.47], ["Al", 2.58, 13.19, 12.39], ["Al", 13.74, 0.0, 8.63], ["Al", 6.14, 4.61, 8.21], ["Al", 6.18, 6.64, 10.81], ["Al", 7.72, 10.17, 8.5], ["Al", 5.07, 4.24, 10.66], ["Al", 9.66, 2.43, 8.59], ["Al", 1.01, 7.83, 4.11], ["Al", 3.39, 4.23, 7.23], ["Al", 8.94, 5.24, 3.52], ["Al", 4.19, 7.96, 4.5], ["Al", 11.7, 6.5, 8.64], ["Al", 1.76, 0.88, 2.81], ["Al", 2.91, 13.76, 9.82], ["Al", 5.07, 1.97, 3.27], ["Al", 0.8, 12.45, 4.13], ["Al", 6.82, 11.75, 10.38], ["Al", 3.18, 3.59, 2.21], ["Al", 0.1, 12.55, 13.22], ["Al", 11.99, 8.32, 3.55], ["Al", 2.32, 7.08, 6.51], ["Al", 10.0, 0.64, 11.62], ["Al", 10.38, 3.28, 12.23], ["Al", 10.02, 11.53, 7.53], ["Al", 3.81, 5.84, 12.23], ["Al", 12.5, 13.35, 11.04], ["Al", 12.54, 10.0, 7.4], ["Al", 8.3, 9.19, 6.13], ["Al", 12.02, 4.82, 6.43], ["Al", 9.78, 3.48, 6.05], ["Al", 5.39, 3.16, 5.73], ["Al", 11.58, 11.12, 3.45], ["Al", 13.07, 3.9, 11.99], ["Al", 3.91, 8.37, 11.82], ["Al", 0.3, 10.57, 2.2], ["Al", 13.42, 5.68, 0.09], ["Al", 7.19, 7.32, 4.64], ["Al", 1.22, 9.2, 7.64], ["Al", 12.93, 5.72, 3.86], ["Al", 13.8, 3.37, 4.79], ["Al", 5.29, 13.13, 8.59], ["Al", 6.02, 2.13, 11.71], ["Al", 7.69, 6.62, 1.69], ["Al", 5.0, 6.1, 6.18], ["Al", 0.65, 0.6, 6.12], ["Al", 5.79, 8.33, 2.45], ["Al", 3.25, 10.94, 8.28], ["Al", 1.6, 2.27, 8.09], ["Al", 12.13, 11.46, 9.31], ["Al", 5.19, 13.67, 11.25], ["Al", 8.95, 5.16, 7.94], ["Al", 1.21, 1.01, 0.25], ["Al", 9.05, 6.66, 10.07], ["Al", 4.9, 12.52, 13.65], ["Al", 8.17, 2.2, 12.83], ["Al", 13.74, 8.07, 1.46], ["Al", 6.92, 1.83, 1.28], ["Al", 2.42, 4.07, 10.13], ["Al", 12.94, 8.1, 12.73], ["Al", 4.17, 10.0, 0.28], ["Sc", 2.74, 8.65, 2.17], ["Sc", 3.07, 13.51, 7.03], ["Sc", 7.98, 2.49, 4.02], ["Sc", 11.12, 3.27, 3.51], ["Sc", 1.36, 9.93, 13.03], ["Sc", 12.71, 13.26, 1.86], ["Sc", 7.99, 3.96, 10.51], ["Sc", 10.98, 6.5, 1.67], ["Sc", 9.84, 1.24, 1.09], ["Sc", 4.03, 1.37, 0.5], ["Sc", 10.04, 6.75, 5.66], ["Sc", 6.88, 11.0, 1.62], ["Sc", 2.6, 10.23, 5.31], ["Sc", 8.8, 4.2, 0.9], ["Sc", 12.43, 1.4, 13.17], ["Sc", 9.64, 11.69, 10.58], ["Sc", 0.19, 3.2, 2.04], ["Sc", 2.56, 12.18, 1.52], ["Sc", 2.54, 5.29, 4.45], ["Sc", 5.72, 4.21, 13.7], ["Sc", 11.52, 9.82, 0.82], ["Sc", 2.69, 2.32, 5.14], ["Sc", 7.66, 13.21, 13.03], ["Sc", 9.18, 8.99, 2.95], ["Sc", 8.9, 11.83, 4.82], ["Sc", 5.69, 5.11, 3.38], ["Sc", 4.01, 11.1, 11.07], ["Sc", 3.88, 6.42, 9.07], ["Sc", 12.3, 2.08, 7.21], ["Sc", 4.61, 2.16, 8.79], ["Sc", 10.16, 8.83, 8.52], ["Sc", 6.04, 0.23, 5.58], ["Sc", 5.54, 11.01, 6.54], ["Sc", 0.91, 1.6, 10.98], ["Sc", 7.79, 8.96, 11.08], ["Sc", 5.97, 7.73, 13.6], ["Sc", 11.04, 6.1, 12.08], ["Sc", 0.96, 6.34, 11.36], ["Sc", 13.08, 8.71, 9.9], ["Sc", 7.72, 0.67, 9.85], ["Sc", 1.92, 3.97, 13.32], ["Sc", 1.0, 11.66, 10.23], ["Sc", 12.05, 12.75, 5.91], ["Sc", 13.51, 4.31, 9.22], ["Sc", 13.14, 7.46, 6.34], ["Sc", 9.43, 0.64, 6.36], ["Sc", 7.03, 7.36, 7.96]]}, "run_times": ["melting and quenching, on the learned potential PET-MAD-XS, 3 runs (141 atoms): 1,208 to 1,212 s each on 4 vCPUs (AMD EPYC).", "relaxations with the learned potential PET-MAD, and not DFT, 4 runs (141 to 204 atoms): 15 to 30 s each on 4 vCPUs (AMD EPYC, Intel Xeon).", "PBEsol relaxation, in VASP, 6 runs (141 to 204 atoms): 347 to 2,273 s each on 32 vCPUs (AMD EPYC).", "r²SCAN single point with optical matrix elements, in VASP, 6 runs (141 to 204 atoms): 1,021 to 3,520 s each on 32 vCPUs (AMD EPYC, Intel Xeon).", "PBEsol single point with optical matrix elements, in VASP, 6 runs (141 to 204 atoms): 651 to 2,171 s each on 32 vCPUs (AMD EPYC).", "LDA single point with optical matrix elements, in VASP, 6 runs (141 to 204 atoms): 790 to 1,932 s each on 32 vCPUs (AMD EPYC, Intel Xeon)."]}